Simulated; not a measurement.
{"formula": "C7H7IO2", "space_group": "P2_1", "property": "spin–orbit splittings at the band edges", "method": {"name": "r²SCAN with spin–orbit coupling", "program": "dft", "known_error": "In our tests on 11 semiconductors with no atom heavier than tellurium, r²SCAN's split-off energies were typically 5% under the measured ones (in Carrier and Wei, arXiv:cond-mat/0403409), while its gaps are usually too narrow, and its spin splittings have had only one test against measurement (Sakano et al., arXiv:1205.3005)."}, "notes": ["The bands, and so the gap, were made self-consistent with spin–orbit coupling, with no atom moved.", "Coordinates of k are in the reciprocal axes of the conventional cell.", "The remaining notes are on the crystal's structure and ground state.", "In a crystal of molecules, the gap in r²SCAN+rVV10 was typically 35 to 45% narrower than by G₀W₀ in our tests."], "structure": {"cell": {"a": 7.428, "b": 5.745, "c": 8.747, "beta": 102.15}, "sites": [["C", "2a", 0.0101, 0, 0.166], ["C", "2a", 0.0504, 0.9369, 0.6795], ["C", "2a", 0.1358, 0.3572, 0.3063], ["C", "2a", 0.1625, 0.1593, 0.233], ["C", "2a", 0.1768, 0.5524, 0.8013], ["C", "2a", 0.2066, 0.8136, 0.7854], ["C", "2a", 0.3326, 0.4403, 0.9186], ["H", "2a", 0.1704, 0.4728, 0.6858], ["H", "2a", 0.2176, 0.8925, 0.9013], ["H", "2a", 0.2983, 0.1035, 0.221], ["H", "2a", 0.3081, 0.2547, 0.9292], ["H", "2a", 0.3328, 0.8501, 0.7446], ["H", "2a", 0.3457, 0.5204, 0.0338], ["H", "2a", 0.4628, 0.4613, 0.8809], ["O", "2a", 0.0414, 0.8266, 0.095], ["O", "2a", 0.0728, 0.0953, 0.5934], ["I", "2a", 0.3532, 0.5757, 0.4095]], "relaxed_in": "r²SCAN+rVV10", "starting_structure": "a measured one from the Crystallography Open Database"}, "values": {"r²SCAN_gap_without_the_coupling_eV": 2.38, "r²SCAN_gap_with_the_coupling_eV": 2.31, "valence_top_at": "near k = (0, 0.33, 0)", "conduction_bottom_at": "near k = (0.44, 0.46, −0.44)", "valence_spin_splitting_meV": 74, "conduction_spin_splitting_meV": 8}, "ground_state": {"method": "r²SCAN+rVV10", "program": "dft", "energy_above_hull_meV_per_atom": 245, "magnetic_order": "none"}, "notes_on_the_results": {"notes": ["Without the coupling, neither edge is a threefold level that lies clear of the other bands, so no split-off energy is given.", "Spins at the valence edge: the band's two branches lie 74 meV apart. The edge lies 0.182 Å⁻¹ from the zone-boundary point k = (0, 0.5, 0), where time reversal makes them meet, and 83 meV higher than the band there. That is more than the splitting, so the edge has been moved by something else, and no linear coefficient describes it. Close to that point the band's branches part by 2αk, with α of 0.87 eV Å along [0 1 0] and next to nothing across it, which doesn't count as the edge's.", "Spins at the conduction edge: the band's two branches lie 7.7 meV apart. The edge lies 0.078 Å⁻¹ from the zone-boundary point k = (0.5, 0.5, −0.5), where time reversal makes them meet, and 7.5 meV lower than the band there. The mean of the two branches is lower at the edge too, and without the coupling the edge already lies 0.13 Å⁻¹ from that point. So it has been moved by something besides the splitting, and no linear coefficient describes it. Close to that point the band's branches part by 2αk, with α of 0.30 eV Å along [0 1 0] and next to nothing across it, which doesn't count as the edge's."]}, "run_times": {"this_property": ["r²SCAN single point (34 atoms, 24 k-points): 26 s on 4 vCPUs (Intel Xeon).", "r²SCAN single point (34 atoms, 120 k-points): 16 s on 16 vCPUs (Intel Xeon).", "r²SCAN single point with band energies, 3 runs (34 atoms, 24 k-points): from 11 s (bands at 26 k-points) to 14 s (bands at 85 k-points) on 16 vCPUs (Intel Xeon), summing to 38 s.", "r²SCAN+SOC single point with band energies (34 atoms, 24 k-points, with a search for the band edges over many further k-points): 1.9 min on 16 vCPUs (Intel Xeon).", "Together these used 47 vCPU-minutes."]}}